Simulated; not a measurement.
{"formula": "MgRhCuAu", "space_group": "Pmmm", "property": "electric field gradients and quadrupole couplings", "method": {"name": "r²SCAN", "program": "dft", "known_error": "These runs use's own PAW data, which differ from the ground state's."}, "notes": ["The gradients are for atoms at rest. Vzz is the tensor's principal value of largest size. A coupling is the size of eQVzz/h, for the isotope's tabulated quadrupole moment Q (Stone, IAEA, INDC(NDS)-0833, 2021).", "Spin–orbit coupling is left out, which can move the gradients at and beside Au. In our tests it moved some heavy elements' by next to nothing, and Bi's in Bi₂Se₃ by over half."], "caution": "Some of these results are doubtful; see the notes after them.", "values": {"sites": {"Mg": {"Vzz_1e21_V_per_m2": 1.06, "asymmetry": 0.19, "isotope": "25Mg", "quadrupole_coupling_size_MHz": 5.12, "highest_NQR_line_MHz": 1.53}, "Rh": {"Vzz_1e21_V_per_m2": -3.48, "asymmetry": 0.37}, "Cu": {"Vzz_1e21_V_per_m2": 2.91, "asymmetry": 0.14, "isotope": "63Cu", "quadrupole_coupling_size_MHz": 15.5, "highest_NQR_line_MHz": 7.76}, "Au": {"Vzz_1e21_V_per_m2": 23.7, "asymmetry": 0.27, "Vzz_axis": "along a", "isotope": "197Au", "quadrupole_coupling_size_MHz": 313, "highest_NQR_line_MHz": 158}}}, "structure": {"cell": {"a": 3.619, "b": 3.957, "c": 4.072}, "sites": [["Mg", "1a", 0, 0, 0], ["Rh", "1f", 0.5, 0.5, 0], ["Cu", "1g", 0, 0.5, 0.5], ["Au", "1d", 0.5, 0, 0.5]], "relaxed_in": "r²SCAN", "starting_structure": "a calculated one from the Alexandria database"}, "ground_state": {"method": "r²SCAN", "program": "dft", "energy_above_hull_meV_per_atom": 15, "magnetic_order": "none"}, "notes_on_the_results": {"notes": ["By Löwdin's projections in the DFT code, Au's d orbitals hold 9.75 electrons, and dxy + dx²−y² − (dxz + dyz)/2 − dz² is −0.04, with z along the axis of Vzz. These counts move charge from anions to cations, so they compare only between sites with like neighbours, and to about 0.03 electron. A positive imbalance makes Vzz more positive, but uneven p orbitals, which aren't counted, often outweigh it.", "The gradient at Au is less sure than the known error says. Those of linear gold(I) were 11 to 38% too small, and those of square-planar gold(III) up to 1.9 mm/s off, most of all where the measured one is near zero.", "At Mg, Rh and Cu, a coarser mesh of k-points may change the gradient by up to a quarter, or by 0.04 × 10²¹ V/m² where it is small."]}, "run_times": {"this_property": ["r²SCAN single point with electric field gradients (4 atoms, 16,720 k-points): 97 s on 4 vCPUs (Intel Xeon).", "r²SCAN single point with electric field gradients on a coarser k-mesh as a check (4 atoms, 6,720 k-points): 33 s on 4 vCPUs (Intel Xeon).", "r²SCAN single point (4 atoms, 3,432 k-points): 37 s on 4 vCPUs (AMD EPYC).", "Together these used 11 vCPU-minutes."]}}